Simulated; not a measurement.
{"formula": "C12H8FeN10", "space_group": "C2/m", "property": "orbital make-up of the electronic states", "method": {"name": "r²SCAN+rVV10, with Löwdin's projections of the states", "program": "our DFT code", "known_error": "In our tests on 61 crystals, our DFT code and VASP agreed within 0.05 eV on a centre and 1 point on a share nine times in ten, but another choice of orbitals often changes a share by 10 to 60% of itself, and typically moves a centre by 0.1 eV, or by 0.3 for an early metal's d and 0.7 for a metal's p."}, "notes": ["Our DFT code projects the states on free atoms' orbitals, made orthogonal by Löwdin's method, and our own script averages over energy, so counts and shares are approximate.", "A shell's centre is the mean energy of the middle 80% of its filled states, over all its element's atoms, and its marks are the means around their 10% and 90% points. Its count includes its share of the bonds, so a formally empty shell has one too.", "What a shell has below the lowest energy that is counted, as in the 2s bands of N, O and F, is left out, so its count can be short.", "Energies are from the valence-band top, and states are counted down to −12 eV. A shell may have gaps between its marks, so its centre is a mean and needn't be a level. Weight in a distant band can pull a mark far out, and the centre too.", "The shares of the highest filled and the lowest empty state are means over any states that are degenerate with them. Those within 0.3 eV can differ, since a flatter band nearby can outweigh that state.", "The rest of the states lies in shells that aren't named, such as most elements' outer s, or in no orbital, as between the atoms. Most metals' empty p shells aren't projected on, so their neighbours' counts and shares take in part of that weight.", "The remaining notes are on the crystal's structure and ground state.", "The gap in r²SCAN+rVV10 is typically 20 to 30% too narrow, by our tests."], "caution": "The crystal's structure or ground state is in some doubt; see the notes after the results.", "structure": {"cell": {"a": 16.373, "b": 7.068, "c": 6.186, "beta": 106.56}, "sites": [["Fe", "2a", 0, 0, 0], ["C", "4i", 0.1249, 0, 0.7529], ["C", "4i", 0.2048, 0, 0.7173], ["C", "4i", 0.2586, 0, 0.1149], ["C", "4i", 0.2746, 0, 0.9059], ["C", "8j", 0.0541, 0.3427, 0.3058], ["N", "4i", 0.114, 0, 0.9596], ["N", "4i", 0.1809, 0, 0.1418], ["N", "4i", 0.4187, 0, 0.5894], ["N", "8j", 0.0336, 0.1967, 0.2207], ["H", "4i", 0.0673, 0, 0.6141], ["H", "4i", 0.2092, 0, 0.5454], ["H", "4i", 0.3101, 0, 0.2708], ["H", "4i", 0.3393, 0, 0.895]], "relaxed_in": "r²SCAN+rVV10", "starting_structure": "a measured one from the Crystallography Open Database"}, "values": {"filled_shells": {"Fe 3d": {"electrons_per_atom": 6.5, "centre_eV": -1.26, "lower_mark_eV": -6.3, "upper_mark_eV": -0.2}, "C 2p": {"electrons_per_atom": 2.3, "centre_eV": -5.94, "lower_mark_eV": -9.1, "upper_mark_eV": -3.1}, "N 2p": {"electrons_per_atom": 3.2, "centre_eV": -5.04, "lower_mark_eV": -8.0, "upper_mark_eV": -2.2}, "H 1s": {"electrons_per_atom": 0.6, "centre_eV": -7.14, "lower_mark_eV": -9.5, "upper_mark_eV": -4.4}}, "shares_within_0.3_eV_of_the_valence_band_top_percent": {"Fe 3d": 72, "N 2p": 18, "C 2p": 8, "the rest": 1}, "shares_within_0.3_eV_of_the_conduction_band_bottom_percent": {"N 2p": 48, "C 2p": 47, "Fe 3d": 2, "the rest": 4}, "shares_of_the_highest_filled_state_percent": {"Fe 3d": 72, "N 2p": 23, "C 2p": 3, "the rest": 1}, "shares_of_the_lowest_empty_state_percent": {"N 2p": 49, "C 2p": 48, "the rest": 4}}, "ground_state": {"method": "r²SCAN+rVV10", "program": "our DFT code", "energy_above_hull_meV_per_atom": 322, "magnetic_order": "none"}, "notes_on_the_results": {"notes": ["The remaining notes are on the crystal's structure and ground state.", "Its volume ends 12% smaller than in the measured structure from which it began. The calculation leaves out thermal and zero-point expansion.", "An atom of Fe has a shortest bond of 1.92 Å, against 2.15 in the starting structure. So it may have ended in a lower spin state than the real crystal's, and then the structure, moments and gap aren't the real one's."]}, "run_times": {"this_property": ["Our DFT code, r²SCAN+rVV10 single point with density of states (31 atoms, 80 k-points, 810-point k-mesh for the density of states): 55 s on 16 vCPUs (AMD EPYC)."]}}